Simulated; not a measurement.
{"formula": "Al4Sb3As", "space_group": "P-43m", "property": "point defect", "of": {"defect": "interstitial Sb"}, "method": {"name": "HSE06 supercell at one k-point, with the atoms relaxed from where r²SCAN+rVV10 left them after a search in PBEsol, and corrected for its size, with r²SCAN+rVV10's changes of energy in a larger supercell of 96 atoms", "program": "VASP 6.6.1, with our DFT code for the band gap and the permittivities, and pydefect 0.10.1 for the correction", "known_error": "This sort of defect wasn't checked systematically, but donors' levels deeper than 0.1 eV were 0.3 eV from measured ones on average, and anion vacancies' 0.5 eV; those tests had no larger supercell and no relaxation in the hybrid."}, "notes": ["Charges from +3 to −3 were calculated, in a supercell of 48 atoms whose images lie 10.5 Å apart. There, at one mean-value k-point, away from Γ, VASP relaxed 48 defect structures with PBEsol, and then, with r²SCAN+rVV10, the best at each charge that the defect held. A relaxation stops, often at its first step in the second functional, once it is predicted to gain under 4 meV more in the first or 8 meV in the second, and that gain is counted. One that runs out of steps may have up to 50 meV left. The size correction (after Kumagai and Oba) uses a static permittivity of 11.3.", "The remaining notes are on the crystal's structure and ground state.", "Without spin–orbit coupling, a narrow gap in r²SCAN+rVV10 of a compound of Sb, Te, Hg or Tl can be too wide as well as too narrow.", "With spin–orbit coupling a gap in r²SCAN+rVV10 is usually too narrow, so it needn't be nearer the real one than the gap without."], "caution": "Some of these results are doubtful; see the notes after them.", "structure": {"cell": {"a": 6.035}, "sites": [["Al", "4e", 0.2402, 0.2402, 0.2402], ["Sb", "3c", 0, 0.5, 0.5], ["As", "1a", 0, 0, 0]], "relaxed_in": "r²SCAN+rVV10", "starting_structure": "an ordered model of a disordered alloy, made by putting other elements into a structure from the Materials Project or the Crystallography Open Database and relaxing it with the learned potential PET-OMat"}, "values": {"host_band_gap_eV": 1.44, "stable_charges": [3, 1, -1], "further_charges_may_be_stable": true, "transition_levels": [{"charges": "+3/+1", "above_valence_band_eV": 0.53, "below_conduction_band_eV": 0.91}, {"charges": "+1/-1", "above_valence_band_eV": 0.86, "below_conduction_band_eV": 0.58}]}, "ground_state": {"method": "r²SCAN+rVV10", "program": "our DFT code", "energy_above_hull_meV_per_atom": 25, "magnetic_order": "none"}, "notes_on_the_results": {"notes": ["VASP then relaxed the perfect cell and eight of the defect's structures in HSE06, on the same lattice but without dispersion forces. The perfect cell's atoms moved by up to 0.01 Å, which gained 0.01 eV, and the defect's structures were given the same moves beforehand. The valence-band top is the perfect cell's highest level, moved by r²SCAN's step from its k-point to the true top. The gap of 1.44 eV is HSE06's by our DFT code on r²SCAN's structure, plus the 0.02 eV by which relaxing widened it at the cell's k-point. These values leave out spin–orbit coupling, which narrows the ground state's gap by 0.18 eV.", "With r²SCAN+rVV10, VASP also relaxed the states that are stable or nearly so in a larger supercell, of 96 atoms whose images lie 14.8 Å apart, and corrected them likewise. That changed their energies by −0.26 eV at +3, −0.13 eV at +2, −0.02 eV at +1, +0.21 eV at 0 and +0.26 eV at −1. HSE06 wasn't run in that cell, and its energies at those charges are given the same changes. A still larger cell might move a level by up to as much again, either way.", "As the Fermi level rises through the gap, the defect's charge goes from +3 to +1, then −1. (+3/+1) lies 0.53 eV above the valence-band top and 0.91 eV below the conduction-band bottom. It takes more than one electron at once (negative U), and there the charge +2 lies 0.15 eV higher. (+1/−1) lies 0.86 eV above the valence-band top and 0.58 eV below the conduction-band bottom. It takes more than one electron at once, but there the charge 0 lies 0.01 eV higher, so near that a negative U isn't shown.", "Counting from the valence-band top, the study from r²SCAN+rVV10's energies, in HSE06's gap of 1.42 eV on r²SCAN's structure, has (+3/+1) at 0.51 eV; (+1/−1) at 0.81 eV.", "At a charge of −1, it has 3 Al at 2.55 to 2.73 Å and 1 As at 2.64 Å, and one As atom has moved 1.4 Å away from it. At a charge of +1, it has 4 Al at 2.66 to 2.79 Å and 1 As at 2.82 Å, and one As atom has moved 2.6 Å away from it. At a charge of +3, it has 4 Al at 2.96 Å and 6 Sb at 3.01 to 3.06 Å.", "The defect's own relaxation in HSE06 gained 0.00 eV at +3, 0.01 eV at +2, 0.02 eV at +1, 0.01 eV at 0, 0.01 eV at −1, 0.02 eV at −2 and 0.02 eV at −3.", "The following capture's numbers are only for information, and aren't settled, since one of its two states isn't counted as stable. At a charge of +3 the defect can capture an electron from the conduction-band bottom, which frees 0.76 eV. The atoms then move, by 3.4 amu^½ Å in mass-weighted distance, and give 0.20 eV to phonons, so the emission peaks at 0.56 eV. By the forces that set off that motion, the phonons' mean energy is 19 meV, and so the Huang–Rhys factor is 11. That makes the band 0.14 eV wide at half its height in the cold, and 0.25 eV at 300 K. The two states' parabolas cross 0.39 eV up, which is the classical barrier to capture without light. Any error in HSE06's gap passes into these energies. This capture is at the level (+3/+2), 0.67 eV above the valence-band top and 0.76 eV below the conduction-band bottom. That isn't among the levels above, since the state at a charge of +2 misses being stable by 0.15 eV where it comes nearest. In that state, with one unpaired electron and 47% of the atoms' spin on one Sb, it has 4 Al at 2.91 Å and 6 Sb at 2.99 to 3.21 Å.", "Each charge's spin was chosen in PBEsol, at a k-point that splits degenerate levels, so a higher one may be the true one. Only its likeliest places were calculated, so a lower one may have been missed. At a charge of +1 it has pushed one As so far that it may have taken that atom's site, and left that atom as the interstitial. The two may then cost less apart. Only the nearest neighbours are listed, so longer bonds may be left out."]}, "run_times": {"this_property": ["Our DFT code, r²SCAN single point, 2 runs (8 atoms): 6 s (54 k-points) and 7 s (256 k-points) on 4 vCPUs (AMD EPYC).", "Our DFT code, r²SCAN single point with band energies, 3 runs (8 atoms): from 5 s (54 k-points, bands at 4 k-points) to 6 s (5×5×5 k-mesh, bands at 4 k-points) on 4 vCPUs (AMD EPYC), summing to 17 s.", "Our DFT code, HSE06 single point with band energies (8 atoms, 5×5×5 k-mesh, bands at 1 k-point): 32 s on 16 vCPUs (AMD EPYC).", "Our DFT code, r²SCAN DFPT Γ-point phonons, permittivity and Born charges with their ground state (8 atoms, 5×5×5 k-mesh, 5×5×5 k-mesh for the density and further k-points of its own for the field's response): 25 s on 16 vCPUs (AMD EPYC).", "pydefect, finite-size charge corrections, 71 runs: 2 to 3 s each on 4 vCPUs, summing to 2.5 min.", "Its runs, timed or not, include those on the perfect crystal, and the semilocal search for the defect's structures."]}}